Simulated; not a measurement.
{"formula": "Ca6HfO8", "space_group": "Fm-3m", "property": "point defect", "of": {"defect": "O vacancy", "site": ["O", "24e", 0.2202, 0, 0]}, "method": {"name": "DD-RSH-CAM supercell at one k-point, with the atoms held where r²SCAN left them after a search in PBEsol, and corrected for its size", "program": "VASP 6.6.1, with our DFT code for the band gap and the permittivities, and pydefect 0.10.1 for the correction", "known_error": "Seven anion vacancies' levels were 0.2 eV from measured ones on average."}, "notes": ["The remaining notes are on the crystal's structure and ground state.", "The gap in r²SCAN is typically 20 to 30% too narrow, by our tests."], "caution": "Some of these results are doubtful; see the notes after them.", "values": {"host_band_gap_eV": 7.77, "stable_charges": [2, 1, 0], "further_charges_may_be_stable": true, "transition_levels": [{"charges": "+2/+1", "above_valence_band_eV": 3.96, "below_conduction_band_eV": 3.82}, {"charges": "+1/0", "above_valence_band_eV": 5.42, "below_conduction_band_eV": 2.36}]}, "structure": {"cell": {"a": 9.529}, "sites": [["Ca", "24d", 0, 0.25, 0.25], ["Hf", "4a", 0, 0, 0], ["O", "8c", 0.25, 0.25, 0.25], ["O", "24e", 0.2202, 0, 0]], "relaxed_in": "r²SCAN", "starting_structure": "a calculated one from the Materials Project"}, "ground_state": {"method": "r²SCAN", "program": "our DFT code", "energy_above_hull_meV_per_atom": 12, "magnetic_order": "none"}, "notes_on_the_results": {"notes": ["Charges from +2 to 0 were calculated, in a supercell of 60 atoms whose images lie 9.5 Å apart. There, at one mean-value k-point, away from Γ, VASP relaxed six defect structures with PBEsol, and then, with r²SCAN, the best at each charge that the defect held. A relaxation stops, often at its first step in the second functional, once it is predicted to gain under 4 meV more in the first or 8 meV in the second, and that gain is counted. One that runs out of steps may have up to 50 meV left. The size correction (after Kumagai and Oba) uses a static permittivity of 12.4. Of two sites it is on the one that is lowest at a charge of +2, by 1.13 eV in PBEsol. Its other charges were started only there, and on another site its levels may differ.", "VASP then ran DD-RSH-CAM on three of the defect's structures and on the perfect cell, with the atoms held. Those are the states that were stable in r²SCAN or might become so, and the hybrid hasn't tested any other charge. The valence-band top is the perfect cell's highest level, moved by r²SCAN's step from its k-point to the true top, and the gap of 7.8 eV is DD-RSH-CAM's by our DFT code. These values leave out spin–orbit coupling, which narrows the ground state's gap by 0.04 eV. DD-RSH-CAM's share of exact exchange falls from 100% at short range to 30% at long range, which is the inverse of the crystal's electronic permittivity, and is half way between at 0.3 Å. Where a band edge is made of d levels whose shell isn't full, DD-RSH-CAM's gap can be far too wide: by 1 to 3 eV in the monoxides from MnO to NiO (Liu et al., 2020, J. Phys.: Condens. Matter 32, 015502). In our tests it is 0.7 eV too wide in TiO₂, whose shell is empty, and in LiCoO₂, whose cobalt has no moment, it is 6.5 eV where HSE06 gives 4.2.", "As the Fermi level rises through the gap, the defect's charge goes from +2 to +1, then 0. (+2/+1) lies 3.96 eV above the valence-band top and 3.82 eV below the conduction-band bottom. (+1/0) lies 5.42 eV above the valence-band top and 2.36 eV below the conduction-band bottom. No negative state was found to be stable in the gap.", "Counting from the valence-band top, the study from r²SCAN's energies, in HSE06's gap of 5.8 eV, has (+2/+1) at 2.75 eV; (+1/0) at 4.23 eV. That puts (+2/+1) 3.10 eV and (+1/0) 1.62 eV below HSE06's conduction-band bottom.", "At a charge of +2, its nearest Hf (at first 2.10 Å away) moves about 0.25 Å outwards, and its 4 nearest Ca (at first 2.40 Å away) move about 0.2 Å outwards. At a charge of +1, with one unpaired electron and 31% of the atoms' spin on one Hf, its nearest Hf (at first 2.10 Å away) moves about 0.15 Å outwards, and its 4 nearest Ca (at first 2.40 Å away) move about 0.1 Å outwards. At a charge of 0, its nearest Hf (at first 2.10 Å away) moves about 0.05 Å outwards, and its 4 nearest Ca (at first 2.40 Å away) move about 0.05 Å outwards.", "At a charge of 0, DD-RSH-CAM leaves a force of 0.8 eV/Å, net of any in the perfect cell, on an atom, so that state might gain up to some tenths of an eV by relaxing.", "No run was made at a negative charge, since the search stops where PBEsol shows no level of the defect's own for more electrons, so such a state isn't ruled out."]}, "run_times": {"this_property": ["Our DFT code, r²SCAN DFPT permittivity and Born charges with their ground state (15 atoms, 4×4×4 k-mesh, further k-points of its own for the field's response): 11 s on 16 vCPUs (AMD EPYC).", "Our DFT code, RPA@r²SCAN dielectric matrix at one q-point with its ground state (15 atoms, 4 k-points, 902 empty bands, 150 eV screening cutoff): 18 s on 16 vCPUs (AMD EPYC).", "Our DFT code, DD-RSH-CAM single point (15 atoms, 3×3×3 k-mesh): 22 s on 16 vCPUs (AMD EPYC).", "Our DFT code, r²SCAN single point (15 atoms, 4×4×4 k-mesh): 7 s on 4 vCPUs (AMD EPYC).", "Our DFT code, HSE06 single point (15 atoms, 3×3×3 k-mesh): 24 s on 16 vCPUs (AMD EPYC).", "Our DFT code, r²SCAN single point with band energies (15 atoms, 5×5×5 k-mesh, bands at 4 k-points): 7 s on 4 vCPUs (AMD EPYC).", "Our DFT code, r²SCAN DFPT Γ-point phonons, permittivity and Born charges with their ground state (15 atoms, 4×4×4 k-mesh, further k-points of its own for the field's response): 23 s on 16 vCPUs (AMD EPYC).", "pydefect, finite-size charge corrections, 8 runs: 2 to 3 s each on 4 vCPUs, summing to 17 s.", "Its runs, timed or not, include those on the perfect crystal, and the semilocal search for the defect's structures."]}}